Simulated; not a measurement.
{"formula": "LaMoBO6", "space_group": "P2_1/c", "property": "spin–orbit splittings at the band edges", "method": {"name": "r²SCAN with spin–orbit coupling", "program": "dft", "known_error": "In our tests on 11 semiconductors with no atom heavier than tellurium, r²SCAN's split-off energies were typically 5% under the measured ones (in Carrier and Wei, arXiv:cond-mat/0403409), while its gaps are usually too narrow, and its spin splittings have had only one test against measurement (Sakano et al., arXiv:1205.3005)."}, "notes": ["The bands, and so the gap, were made self-consistent with spin–orbit coupling, with no atom moved.", "The crystal has an inversion, which with time reversal keeps every level twofold, so no band's spins are split.", "Coordinates of k are in the reciprocal axes of the conventional cell.", "The remaining notes are on the crystal's structure and ground state.", "In a wide-gap oxide of Ti, V, Nb, Ta, Mo or W, the gap in r²SCAN is typically 0 to 15% below the measured edge of absorption, by our tests."], "structure": {"cell": {"a": 10.304, "b": 4.169, "c": 23.809, "beta": 115.16}, "sites": [["La", "4e", 0.1687, 0.2155, 0.4848], ["La", "4e", 0.3321, 0.7469, 0.7648], ["Mo", "4e", 0.0346, 0.6961, 0.8397], ["Mo", "4e", 0.4663, 0.1713, 0.9097], ["B", "4e", 0.1928, 0.6651, 0.5954], ["B", "4e", 0.3054, 0.1656, 0.6539], ["O", "4e", 0.0333, 0.2217, 0.347], ["O", "4e", 0.0889, 0.7307, 0.0428], ["O", "4e", 0.1025, 0.7165, 0.4224], ["O", "4e", 0.1492, 0.215, 0.2082], ["O", "4e", 0.1506, 0.7191, 0.305], ["O", "4e", 0.2296, 0.1591, 0.1003], ["O", "4e", 0.2683, 0.6588, 0.149], ["O", "4e", 0.3498, 0.741, 0.0418], ["O", "4e", 0.3508, 0.2457, 0.4446], ["O", "4e", 0.3989, 0.2411, 0.3272], ["O", "4e", 0.4094, 0.2344, 0.207], ["O", "4e", 0.4684, 0.747, 0.4026]], "relaxed_in": "r²SCAN", "starting_structure": "a measured one from the Crystallography Open Database"}, "values": {"r²SCAN_gap_without_the_coupling_eV": 4.04, "r²SCAN_gap_with_the_coupling_eV": 4.04, "valence_top_at": "near k = (0, 0.48, 0)", "conduction_bottom_at": "near k = (0.33, 0, −0.42)", "valence_spin_splitting_meV": 0, "valence_spin_splitting_coefficient_α_eV_Å": 0, "conduction_spin_splitting_meV": 0, "conduction_spin_splitting_coefficient_α_eV_Å": 0}, "ground_state": {"method": "r²SCAN", "program": "dft", "energy_above_hull_meV_per_atom": 1, "magnetic_order": "none"}, "notes_on_the_results": {"notes": ["Without the coupling, neither edge is a threefold level that lies clear of the other bands, so no split-off energy is given."]}, "run_times": {"this_property": ["r²SCAN+SOC single point with band energies (72 atoms, 12 k-points, with a search for the band edges over many further k-points): 3.1 min on 16 vCPUs (AMD EPYC)."]}}